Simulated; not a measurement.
{"formula": "Sc8RuAg2", "space_group": "C2/m", "property": "plasma frequency and Fermi velocity", "method": {"name": "r²SCAN", "program": "The DFT code and BoltzTraP2 26.3.1", "known_error": "In our tests on 28 metals, its plasma frequencies missed the measured ones by 13% in the median and were mostly too high, most of all in the magnets Fe and FeSn, at 1.7 and 2.6 times the measured."}, "notes": ["BoltzTraP2 interpolated the bands from 5441 irreducible k-points. The sums over the Fermi surface are at 300 K, without spin–orbit coupling. The plasma frequency is Drude's, unscreened. All electrons are taken to have one mean free path λ, which isn't calculated. Correlations that make electrons heavier are left out."], "structure": {"cell": {"a": 15.951, "b": 4.894, "c": 6.43, "beta": 109.82}, "sites": [["Sc", "4i", 0.0951, 0, 0.4299], ["Sc", "4i", 0.1605, 0, 0.9597], ["Sc", "4i", 0.307, 0, 0.7136], ["Sc", "4i", 0.4741, 0, 0.2062], ["Ru", "2a", 0, 0, 0], ["Ag", "4i", 0.3183, 0, 0.3023]], "relaxed_in": "r²SCAN", "starting_structure": "a calculated one from the Alexandria database"}, "values": {"plasma_frequency_eV": 1.02, "rms_fermi_velocity_1e5_m_per_s": 1.76, "resistivity_times_mean_free_path_1e-16_ohm_m2": 91.1, "lowest_plasma_frequency_eV": 0.81, "highest_plasma_frequency_eV": 1.12, "resistivity_times_mean_free_path_along_best_axis_1e-16_ohm_m2": 74.4, "resistivity_times_mean_free_path_along_worst_axis_1e-16_ohm_m2": 129}, "ground_state": {"method": "r²SCAN", "program": "dft", "energy_above_hull_meV_per_atom": 23, "magnetic_order": "none"}, "notes_on_the_results": {"notes": ["The plasma frequency is 1.12 eV along b, 1.10 at 25° from the normal to the ab plane and 0.81 at 6° from [10−1], with a root mean square of 1.02. On their own k-mesh, these sums have 0.28 states per eV and atom at the Fermi level.", "The resistivity times λ is 74.4 × 10⁻¹⁶ Ω m² along b, 85.4 at 31° from [101] and 129 at 17° from [10−1], with a harmonic mean of 91.1."]}, "run_times": {"this_property": ["r²SCAN single point with band energies, 13 runs (11 atoms, 200 k-points): from 11 s (bands at 94 k-points) to 51 s (bands at 1,361 k-points) on 16 vCPUs, summing to 7.3 min.", "BoltzTraP2, band interpolation and Boltzmann transport, 4 runs (11 atoms, 8 bands): from 3 s (94 irreducible k-points) to 21 s (2,071 irreducible k-points) on 4 vCPUs (AMD EPYC), summing to 31 s.", "BoltzTraP2, band interpolation and Boltzmann transport (11 atoms, 8 bands, 5,441 irreducible k-points): 2.3 min on 32 vCPUs (AMD EPYC).", "Together these used 3.2 vCPU-hours."]}}